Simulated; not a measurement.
{"formula": "La4AlGe3", "space_group": "Pmm2", "property": "a calculation that gave no result", "of": {"calculation": "magnetocrystalline anisotropy", "settings": {"functional": "r2SCAN", "self-consistent": false}}, "method": {"name": "magnetocrystalline anisotropy, for the crystal as relaxed in r²SCAN", "program": "dft"}, "notes": ["The remaining notes are on the crystal's structure and ground state.", "r²SCAN can give a metal moments that are too large, or that the real one lacks, and can choose the wrong order."], "structure": {"cell": {"a": 4.159, "b": 4.596, "c": 11.567}, "sites": [["La", "1a", 0, 0, 0], ["La", "1b", 0, 0.5, 0.4948], ["La", "1c", 0.5, 0, 0.2798], ["La", "1d", 0.5, 0.5, 0.7831], ["Al", "1a", 0, 0, 0.7042], ["Ge", "1b", 0, 0.5, 0.2128], ["Ge", "1c", 0.5, 0, 0.567], ["Ge", "1d", 0.5, 0.5, 0.0677]], "relaxed_in": "r²SCAN", "starting_structure": "a calculated one from the Alexandria database"}, "ground_state": {"method": "r²SCAN", "program": "dft", "energy_above_hull_meV_per_atom": 64, "magnetic_order": "ferrimagnetic", "kind_of_order_is_decided_in_this_method": false}, "notes_on_the_results": {"notes": ["The anisotropy is not settled, since the spins' response to spin–orbit coupling could not be solved."]}, "run_times": {"this_calculation": ["r²SCAN single point with force-theorem magnetic anisotropy, stopped by an error (8 atoms, 216 k-points, spin-polarised): 1.7 min on 16 vCPUs (Intel Xeon)."]}}